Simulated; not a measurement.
{"material": "amorphous Sr₀.₇Al₀.₃O₁.₁₅ on GaN", "family": "amorphous insulators on GaN and silicon carbide", "design": {"channel": "GaN", "host": "Sr", "guest": "Al", "share": 0.3, "nitrogen": 0}, "what": "one cell of amorphous Sr₀.₇Al₀.₃O₁.₁₅", "formula": "Al16Sr37O61", "method": "Quenched from the melt with the learned potential PET-MAD, which also gave the vibrations, and relaxed with its cell in r²SCAN (our DFT code). The gap with vibrations is from one snapshot, so its difference from the gap at rest is noisy. A gap is at Γ. It passes over one filled level for every 20 anions, and up to as many empty ones that are spread over fewer than ten atoms. Our DFT code is version 0.2.0, and VASP is version 6.6.1, in our patched build r10. PET-MAD gives forces in two ways, as the gradient of its energy and by a quicker direct prediction, which needn't agree with it. This cell was quenched with the gradient, and the glasses in the method's own check against measurements with the direct forces. The optical permittivity is from r²SCAN in VASP.", "check_against_measurements": {"summary": "Barriers for holes were compared with 18 photoemission values from three groups, mostly of simple oxides on GaN. A change of insulator within one group's values was 0.63 eV off, against 1.03 eV for predicting no change, but among the metal oxides alone it was hardly better than predicting no change. Barriers for electrons failed the same check (1.6 eV off, no better than no change), and oxynitrides, the interface's own dipole and the other properties are unchecked.", "properties": {"barrier for holes": {"bar": "missed, with an error in a change of 0.63 eV, where 0.5 was allowed and predicting no change gives 1.03", "least_change_taken_as_resolved": "0.65 eV"}}, "failed": {"barrier for electrons": "an error in a change of 1.63 eV, against a bar of 0.50 and 1.60 for predicting no change"}}, "known_limit": "Against 12 measured cases on GaN and SiC, ten of this method's conduction edges were within about 0.8 eV, as often high as low. MgO's was about 3 eV too low, and that of an oxide of Al and Ti 1.5 eV too high. So a change in the barrier for electrons between insulators was no better than predicting none.", "caveats": ["By our own rule, a cell is partly crystallised if its cations' strongest Bragg peak is over half a perfect crystal's. Glassy ones have 0.15 to 0.4 of it, and some lie between.", "The hybrid's gaps of these glasses can miss those of real films by about 2 eV either way. Silica's is 9.9 eV against a measured 8.9 (Afanas'ev and Stesmans, 2000), and MgO's barriers on GaN are 2.3 eV for holes and 0.1 for electrons, against a measured 1.2 and 2.8 (Supardan and colleagues, 2019)."], "quench_ps": 13.8, "partly_crystallised": false, "density_g_cm3": 3.905, "optical_permittivity_zz": 2.981, "gap_ev": {"r2scan": 2.949, "hse06": 3.9, "dielectric_dependent_pbe0": 5.363, "dielectric_dependent_pbe0_with_vibrations": 5.291}, "cations": {"Al": {"anions_around": 4.0, "median_bond_angstrom": 1.772}, "Sr": {"anions_around": 5.459, "median_bond_angstrom": 2.521}}, "largest_force_left_ev_angstrom": 0.065, "structure_from_learned_potential": {"lattice_angstrom": [[12.555, 0.0, 0.0], [0.0, 12.555, 0.0], [0.0, 0.0, 12.555]], "sites_fractional": [["Sr", 0.0428, 0.3919, 0.2445], ["Al", 0.6946, 0.8988, 0.2284], ["Al", 0.0878, 0.066, 0.0203], ["Al", 0.2816, 0.518, 0.4701], ["Sr", 0.6748, 0.4174, 0.8678], ["O", 0.1396, 0.2584, 0.3868], ["O", 0.5105, 0.1035, 0.7602], ["O", 0.6195, 0.5636, 0.7524], ["Sr", 0.8368, 0.6826, 0.1962], ["Sr", 0.2918, 0.5391, 0.1738], ["O", 0.4809, 0.3523, 0.0613], ["O", 0.2427, 0.3645, 0.2155], ["Al", 0.7928, 0.4829, 0.4281], ["O", 0.0108, 0.5786, 0.1947], ["O", 0.4125, 0.8558, 0.0234], ["O", 0.3044, 0.9358, 0.4475], ["O", 0.4688, 0.0761, 0.0303], ["O", 0.9045, 0.7671, 0.3566], ["O", 0.5833, 0.7573, 0.8825], ["Al", 0.4314, 0.4157, 0.9464], ["O", 0.8422, 0.92, 0.8958], ["Sr", 0.9708, 0.4271, 0.5877], ["Al", 0.9881, 0.6063, 0.7644], ["Al", 0.6711, 0.1186, 0.3543], ["Sr", 0.4986, 0.2826, 0.4219], ["Sr", 0.6966, 0.0642, 0.8271], ["Sr", 0.1182, 0.3493, 0.9136], ["O", 0.4121, 0.6433, 0.7607], ["Sr", 0.74, 0.249, 0.6038], ["Al", 0.0714, 0.6854, 0.1273], ["O", 0.3541, 0.9719, 0.2053], ["Sr", 0.2386, 0.863, 0.0961], ["Sr", 0.761, 0.6209, 0.6384], ["O", 0.3191, 0.3811, 0.4499], ["O", 0.692, 0.7827, 0.3101], ["O", 0.7152, 0.4166, 0.3286], ["O", 0.7903, 0.8841, 0.125], ["Sr", 0.3739, 0.7664, 0.6112], ["O", 0.4824, 0.3487, 0.8295], ["Sr", 0.9719, 0.9174, 0.2557], ["O", 0.4946, 0.5479, 0.9462], ["Sr", 0.2116, 0.0284, 0.8002], ["O", 0.1891, 0.6686, 0.0518], ["Sr", 0.1807, 0.2784, 0.5718], ["Sr", 0.9068, 0.5113, 0.0095], ["O", 0.7489, 0.3624, 0.0332], ["O", 0.9814, 0.4785, 0.8174], ["O", 0.9298, 0.4737, 0.4036], ["O", 0.1456, 0.9508, 0.9623], ["Sr", 0.1412, 0.9383, 0.5503], ["Sr", 0.6678, 0.9489, 0.5331], ["O", 0.5639, 0.0967, 0.4412], ["O", 0.7761, 0.7968, 0.5477], ["O", 0.8836, 0.6918, 0.7987], ["O", 0.7784, 0.438, 0.5625], ["O", 0.0125, 0.3726, 0.0547], ["Sr", 0.2167, 0.0654, 0.3148], ["Sr", 0.2698, 0.6158, 0.8863], ["O", 0.7263, 0.9969, 0.3229], ["Sr", 0.5422, 0.667, 0.3945], ["O", 0.2193, 0.5695, 0.3566], ["O", 0.5203, 0.8284, 0.4992], ["O", 0.9836, 0.2422, 0.6029], ["O", 0.1774, 0.7361, 0.5385], ["O", 0.6492, 0.2166, 0.2532], ["Sr", 0.9658, 0.1174, 0.7423], ["Sr", 0.7672, 0.7475, 0.9434], ["O", 0.0695, 0.1582, 0.911], ["Al", 0.2626, 0.3083, 0.3396], ["Sr", 0.3326, 0.2114, 0.1196], ["Sr", 0.9646, 0.1729, 0.4179], ["O", 0.7412, 0.6142, 0.4329], ["O", 0.3455, 0.9171, 0.7236], ["O", 0.1858, 0.5117, 0.5806], ["Sr", 0.4697, 0.9247, 0.8596], ["O", 0.7885, 0.0442, 0.6648], ["O", 0.5677, 0.9131, 0.1748], ["Al", 0.7648, 0.2881, 0.3035], ["Sr", 0.272, 0.7581, 0.3533], ["Sr", 0.3985, 0.0526, 0.5974], ["Sr", 0.6316, 0.4568, 0.1411], ["O", 0.2263, 0.116, 0.6323], ["O", 0.5266, 0.2894, 0.616], ["O", 0.6755, 0.2493, 0.7862], ["Sr", 0.8774, 0.8705, 0.6931], ["O", 0.9611, 0.025, 0.0732], ["O", 0.3568, 0.2054, 0.3211], ["O", 0.4259, 0.6705, 0.2402], ["O", 0.1668, 0.107, 0.1262], ["O", 0.7568, 0.0917, 0.0081], ["O", 0.0457, 0.9457, 0.7243], ["Al", 0.4532, 0.9623, 0.1071], ["Al", 0.5365, 0.2416, 0.7495], ["Al", 0.7831, 0.7492, 0.4175], ["Sr", 0.6096, 0.1987, 0.061], ["O", 0.1218, 0.6605, 0.7665], ["O", 0.7632, 0.2038, 0.4205], ["O", 0.7132, 0.6135, 0.0744], ["O", 0.9881, 0.6151, 0.6198], ["O", 0.293, 0.4334, 0.943], ["O", 0.3996, 0.5857, 0.5076], ["O", 0.8895, 0.2653, 0.2529], ["Al", 0.1313, 0.6374, 0.6231], ["Al", 0.8373, 0.9794, 0.0253], ["O", 0.1134, 0.7804, 0.2277], ["Sr", 0.0377, 0.6352, 0.3876], ["Al", 0.5307, 0.6366, 0.8351], ["Sr", 0.5307, 0.72, 0.0857], ["Sr", 0.8921, 0.2277, 0.0664], ["Sr", 0.4684, 0.9485, 0.3547], ["Sr", 0.4625, 0.4776, 0.6616], ["Sr", 0.0306, 0.824, 0.8919], ["O", 0.9614, 0.722, 0.0439], ["O", 0.0496, 0.0091, 0.3961]]}, "structure_after_r2scan": {"lattice_angstrom": [[12.747, -0.027, 0.061], [-0.027, 12.363, 0.337], [0.061, 0.337, 12.555]], "sites_fractional": [["Sr", 0.0489, 0.3879, 0.2357], ["Al", 0.6901, 0.894, 0.228], ["Al", 0.0869, 0.07, 0.0184], ["Al", 0.2982, 0.5315, 0.4676], ["Sr", 0.666, 0.4054, 0.866], ["O", 0.1454, 0.258, 0.3847], ["O", 0.4944, 0.0924, 0.7752], ["O", 0.6097, 0.5609, 0.7467], ["Sr", 0.8407, 0.6805, 0.1968], ["Sr", 0.3076, 0.551, 0.1853], ["O", 0.4867, 0.3465, 0.0534], ["O", 0.2463, 0.3743, 0.2137], ["Al", 0.7923, 0.4735, 0.4399], ["O", 0.0127, 0.578, 0.2063], ["O", 0.4139, 0.8578, 0.0158], ["O", 0.3053, 0.9567, 0.4513], ["O", 0.4614, 0.0787, 0.0988], ["O", 0.9147, 0.7559, 0.3618], ["O", 0.5972, 0.7574, 0.8727], ["Al", 0.4303, 0.4142, 0.9424], ["O", 0.8524, 0.9264, 0.8977], ["Sr", 0.941, 0.4107, 0.62], ["Al", 0.9885, 0.6049, 0.7577], ["Al", 0.6714, 0.1276, 0.3554], ["Sr", 0.4961, 0.3006, 0.4182], ["Sr", 0.684, 0.0474, 0.8336], ["Sr", 0.1133, 0.3597, 0.908], ["O", 0.4159, 0.6817, 0.7635], ["Sr", 0.706, 0.2274, 0.5962], ["Al", 0.07, 0.6826, 0.1247], ["O", 0.3483, 0.9105, 0.2219], ["Sr", 0.2332, 0.8648, 0.0834], ["Sr", 0.7554, 0.6157, 0.6414], ["O", 0.3199, 0.3921, 0.4395], ["O", 0.7078, 0.7794, 0.3143], ["O", 0.7244, 0.4183, 0.3331], ["O", 0.7919, 0.8867, 0.1294], ["Sr", 0.3714, 0.7762, 0.5912], ["O", 0.4756, 0.3444, 0.8285], ["Sr", 0.9689, 0.9198, 0.259], ["O", 0.4868, 0.5501, 0.9351], ["Sr", 0.212, 0.0495, 0.7978], ["O", 0.1913, 0.6686, 0.054], ["Sr", 0.1757, 0.3001, 0.5693], ["Sr", 0.8934, 0.5079, 0.0062], ["O", 0.7494, 0.3634, 0.0293], ["O", 0.9612, 0.4756, 0.8139], ["O", 0.9285, 0.4552, 0.4263], ["O", 0.137, 0.9574, 0.9536], ["Sr", 0.1536, 0.9532, 0.5672], ["Sr", 0.6639, 0.9407, 0.5231], ["O", 0.5711, 0.1166, 0.4522], ["O", 0.7785, 0.7938, 0.5464], ["O", 0.8889, 0.6979, 0.7832], ["O", 0.7611, 0.4223, 0.5728], ["O", 0.0116, 0.3758, 0.0521], ["Sr", 0.212, 0.074, 0.3117], ["Sr", 0.2753, 0.619, 0.8889], ["O", 0.6977, 0.9994, 0.3161], ["Sr", 0.5495, 0.6706, 0.3804], ["O", 0.2384, 0.6006, 0.3595], ["O", 0.5173, 0.8386, 0.4806], ["O", 0.994, 0.2338, 0.6149], ["O", 0.1781, 0.7464, 0.5446], ["O", 0.6573, 0.2313, 0.2539], ["Sr", 0.9488, 0.1159, 0.7643], ["Sr", 0.7785, 0.7479, 0.9348], ["O", 0.0669, 0.169, 0.9106], ["Al", 0.2667, 0.3121, 0.3384], ["Sr", 0.3338, 0.2267, 0.114], ["Sr", 0.9712, 0.1758, 0.4301], ["O", 0.7468, 0.6077, 0.4438], ["O", 0.3215, 0.9232, 0.7061], ["O", 0.2149, 0.5196, 0.5872], ["Sr", 0.4514, 0.8908, 0.8334], ["O", 0.7701, 0.0375, 0.6652], ["O", 0.5642, 0.8822, 0.1774], ["Al", 0.7766, 0.2923, 0.3044], ["Sr", 0.2361, 0.7993, 0.3554], ["Sr", 0.3992, 0.0739, 0.5946], ["Sr", 0.623, 0.4574, 0.1501], ["O", 0.2372, 0.1411, 0.6316], ["O", 0.5076, 0.2802, 0.6194], ["O", 0.6609, 0.2367, 0.7857], ["Sr", 0.8817, 0.8781, 0.6766], ["O", 0.961, 0.0316, 0.0755], ["O", 0.3607, 0.2088, 0.3221], ["O", 0.492, 0.5882, 0.2174], ["O", 0.1752, 0.1006, 0.1184], ["O", 0.7566, 0.0912, 0.0043], ["O", 0.0427, 0.9598, 0.7255], ["Al", 0.4482, 0.9402, 0.1211], ["Al", 0.5232, 0.2331, 0.7562], ["Al", 0.7931, 0.742, 0.4209], ["Sr", 0.6111, 0.1923, 0.0712], ["O", 0.1226, 0.65, 0.7692], ["O", 0.7747, 0.1956, 0.4183], ["O", 0.7216, 0.6142, 0.0701], ["O", 0.0036, 0.6001, 0.615], ["O", 0.2937, 0.4271, 0.9376], ["O", 0.4187, 0.586, 0.5059], ["O", 0.8972, 0.2665, 0.2509], ["Al", 0.1412, 0.6345, 0.6255], ["Al", 0.8414, 0.9816, 0.026], ["O", 0.1016, 0.7903, 0.2117], ["Sr", 0.0384, 0.6165, 0.3969], ["Al", 0.5327, 0.6423, 0.8271], ["Sr", 0.5448, 0.7098, 0.0724], ["Sr", 0.8894, 0.2298, 0.0658], ["Sr", 0.4625, 0.9794, 0.3518], ["Sr", 0.4563, 0.4752, 0.6647], ["Sr", 0.0333, 0.825, 0.8826], ["O", 0.9625, 0.7106, 0.0352], ["O", 0.0553, 0.0055, 0.3984]]}, "run_times": ["r²SCAN and HSE06 on the channel's crystal in our DFT code (4 atoms): 11 s on 16 vCPUs (Intel Xeon).", "melt and quench of the insulator on the channel with PET-MAD, 10 runs (291 atoms): 1,224 to 3,970 s each on 16 vCPUs (AMD EPYC).", "r²SCAN relaxation of the stack in our DFT code, 10 runs (381 atoms): 335 to 844 s each on 16 vCPUs (AMD EPYC, Intel Xeon).", "melt, quench and vibrations of the glass with PET-MAD, on its energy's gradient, 6 runs (114 atoms): 4,224 to 4,443 s each on 4 vCPUs (AMD EPYC).", "r²SCAN relaxation of the glass in our DFT code, 6 runs (114 atoms): 127 to 540 s each on 16 vCPUs (AMD EPYC, Intel Xeon).", "levels of the glass in our DFT code, once with HSE06 and twice with dielectric-dependent PBE0, 6 runs (114 atoms): 255 to 593 s each on 16 vCPUs (AMD EPYC, Intel Xeon)."]}